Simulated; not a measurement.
{"series": "C on Ga in GaSb", "what_changes": "the dopant's concentration, and with it the shape of its ordered array", "about": "These values are gathered from the members' own records, and the series may have further members that aren't given here. A pair of members is compared in the methods that have both. The methods disagree on it if two put it in opposite orders, each by more than any stated margin, and it's otherwise too close to tell if one is within that margin. Signs are counted likewise. A percentage is null where the mean size is within the margin. Agreement between methods doesn't show that they're right.", "quantities": [{"quantity": "free electrons for each dopant, with holes negative", "methods_and_checks": ["Plane-wave PAW calculations in VASP 6.6.1 (our patched build) of ordered supercells with the undoped lattice, on r²SCAN's structures (with rVV10 in a layered host), with no spin–orbit coupling. Our own script unfolds their bands onto the host's."], "members": [{"member": "1.56% of the Ga sites (2.7×10²⁰ cm⁻³)", "note": "In r²SCAN, TASK and LAK a band edge isn't well defined.", "r²SCAN": 0.0, "TASK": 0.0, "LAK": 0.0}, {"member": "3.12% of the Ga sites (5.5×10²⁰ cm⁻³)", "note": "In r²SCAN and TASK its carriers are neither clearly free nor clearly bound. In r²SCAN, TASK and LAK a band edge isn't well defined.", "LAK": 0.0}, {"member": "6.25% of the Ga sites (1.1×10²¹ cm⁻³)", "note": "In HSE06, r²SCAN, TASK and LAK its carriers are neither clearly free nor clearly bound. In HSE06, r²SCAN, TASK and LAK a band edge isn't well defined."}]}, {"quantity": "the lattice's mean linear strain over the dopants' density, in Å³", "methods_and_checks": ["r²SCAN in VASP 6.6.1 (our patched build): the stress of an ordered supercell, relaxed at the undoped lattice, over the host's stiffness. Against measured lattices, for 17 dopants in Si, Ge, diamond, GaAs, GaSb and two oxides, the median error in the strain over the dopants' density was 0.25 Å³, or 9%, with every sign right, which passed our check. In those oxides, Nb's in SrTiO₃ was 1% too large, and Sn's in In₂O₃ 37% too small. It has no layered host."], "members": [{"member": "1.56% of the Ga sites (2.7×10²⁰ cm⁻³)", "note": "In r²SCAN, TASK and LAK a band edge isn't well defined.", "r²SCAN": -7.52}, {"member": "3.12% of the Ga sites (5.5×10²⁰ cm⁻³)", "note": "In r²SCAN and TASK its carriers are neither clearly free nor clearly bound. In r²SCAN, TASK and LAK a band edge isn't well defined.", "r²SCAN": -7.59}, {"member": "6.25% of the Ga sites (1.1×10²¹ cm⁻³)", "note": "In HSE06, r²SCAN, TASK and LAK its carriers are neither clearly free nor clearly bound. In HSE06, r²SCAN, TASK and LAK a band edge isn't well defined.", "r²SCAN": -7.56}]}]}